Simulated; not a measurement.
{"material": "amorphous Si₈₇Ge₇Al₆ oxide", "family": "silicate glasses and oxynitrides", "design": {"base": "Si", "second": "Al", "second_percent": 6, "third": "Ge", "third_percent": 7, "fourth": null, "fourth_percent": 0, "nitrogen": 0}, "nominal_atomic_percent": {"Al": 2.02, "Ge": 2.36, "O": 66.33, "Si": 29.29}, "method": "One cell of this glass, which learned potentials quenched from the melt and DFT then relaxed. One cell's values scatter about the glass's. Springs kept the hot anions from pairing. So fast a quench leaves more disorder than a real glass has, and the composition may really crystallise or unmix. VASP then calculated the cells in r²SCAN+rVV10 at one k-point, without spin. A cell counts as relaxed if no force is over 0.15 eV/Å. A learned potential proposes how the ions follow a strain or a field, and directions in which it slides are pinned. That can leave one cell's modulus a fifth too high. The moduli are Voigt's averages, an upper bound. Neighbours are counted within 1.32 times the cation's usual distance to its three nearest anions, and their means are over the cations. The mean bond length averages each kind of bond's median. The formation energy is from the elements' crystals and molecules, whose runs had their own cutoff and k-meshes, with no correction. The electrons' responses are plain r²SCAN's. The spectrum is of independent electrons on a finer mesh, with the empty bands raised by HSE06's shift. Tauc's line is fitted where α is 30,000 to 200,000 per cm, and no gap is given where it ends well below the cells' lowest transitions. The index is at 633 nm, from ε∞ in a finite field, with that spectrum's dispersion.", "check_against_measurements": {"summary": "Against measurements on dense films and bulk glasses of oxides and oxynitrides, this method's mean error, and its root-mean-square error in a change, were: density 1% low and 5% (45 cases); Young's modulus 18% low and 21% (29 cases); index 1% high and 3% (34 cases); dielectric constant κ 3% low and 37% (76 cases); Tauc gap 13% low and 23% (31 cases, and 1 with no value). Over amorphous materials of all sorts, they were 1% high and 2% for 50 bond lengths, and 1% high and 13% for 53 coordination numbers. No formation energy or thermal conductivity was compared.", "properties": {"density": {"bar": "met", "least_change_taken_as_resolved": "12%"}, "Young's modulus": {"bar": "missed, with an error in a change of 21% (23% among films), against a bar of 11% and 64% for predicting no change", "least_change_taken_as_resolved": "26%"}, "refractive index": {"bar": "missed, with an error in a change of 4.1% among films, against a bar of 3.5% and 19% for predicting no change", "least_change_taken_as_resolved": "7%"}, "dielectric constant κ": {"bar": "missed, with an error in a change of 37% (45% among films), against a bar of 15% and 90% for predicting no change", "least_change_taken_as_resolved": "45%"}, "Tauc gap": {"bar": "missed, with an error in a change of 23%, against a bar of 9% and 39% for predicting no change", "least_change_taken_as_resolved": "26%"}, "mean bond length": {"bar": "missed, with an error in a change of 2.7% among films, against a bar of 2% and 22% for predicting no change", "least_change_taken_as_resolved": "4%"}, "mean coordination number": {"bar": "missed, with an error in a change of 13% (15% among films), against a bar of 10% and 69% for predicting no change", "least_change_taken_as_resolved": "17%"}}}, "atoms_in_the_cell": {"Al": 2, "Ge": 2, "O": 65, "Si": 29}, "density_g_per_cm3": 2.079, "youngs_modulus_gpa": 56.062, "mean_coordination": 4.0, "mean_bond_length_angstrom": 1.635, "formation_energy_ev_per_atom": -2.894, "static_dielectric_constant": 3.441, "refractive_index": 1.424, "tauc_gap_ev": 6.682, "bulk_modulus_gpa": 33.173, "shear_modulus_gpa": 23.008, "electronic_dielectric_constant": 2.008, "hse06_gap_between_levels_at_gamma_ev": 6.428, "failures": [], "structure_from_the_learned_potential": {"cubic_cell_side_angstrom": 11.786, "positions_angstrom": {"Al": [[4.134, 4.56, 7.494], [2.521, 7.272, 1.52]], "Ge": [[9.202, 8.035, 1.589], [10.117, 4.271, 11.041]], "O": [[6.485, 6.268, 10.815], [5.896, 0.356, 11.722], [3.589, 10.1, 6.101], [9.979, 3.698, 4.432], [1.278, 7.205, 0.381], [9.428, 9.736, 1.426], [1.702, 4.842, 3.06], [4.742, 7.879, 5.192], [9.852, 6.948, 8.509], [6.185, 9.955, 6.313], [6.296, 6.068, 4.076], [7.041, 8.564, 9.618], [3.656, 5.659, 4.089], [10.635, 2.634, 11.288], [4.752, 2.991, 7.815], [8.16, 11.67, 6.18], [2.494, 4.37, 6.97], [10.92, 7.769, 10.799], [11.705, 1.726, 4.15], [0.422, 1.145, 1.117], [1.179, 6.053, 5.446], [6.887, 5.735, 1.575], [4.477, 7.878, 10.184], [9.128, 1.238, 4.102], [3.448, 8.783, 0.899], [3.322, 0.757, 7.269], [7.61, 11.583, 1.755], [6.067, 8.705, 0.179], [3.734, 1.738, 0.222], [5.889, 0.686, 7.213], [1.914, 10.476, 8.047], [5.406, 7.842, 2.474], [0.569, 11.247, 3.281], [0.214, 5.634, 7.845], [5.077, 5.365, 6.266], [4.598, 1.043, 9.526], [3.83, 3.319, 2.41], [3.686, 10.991, 11.183], [11.246, 5.325, 0.037], [5.219, 10.461, 1.941], [10.791, 7.359, 1.671], [8.533, 7.229, 0.181], [0.112, 3.657, 6.209], [0.026, 8.78, 8.554], [4.797, 8.247, 7.705], [9.741, 2.078, 6.495], [10.713, 11.534, 5.521], [1.638, 10.623, 1.037], [9.478, 9.423, 9.27], [4.097, 5.781, 8.723], [10.125, 4.434, 9.333], [1.513, 11.724, 5.665], [10.179, 2.522, 2.042], [8.069, 10.578, 11.096], [9.657, 4.801, 6.856], [2.406, 7.845, 8.522], [1.756, 9.424, 10.483], [8.469, 4.559, 11.588], [8.067, 7.714, 2.886], [3.568, 5.856, 1.445], [1.972, 7.475, 3.189], [7.407, 10.882, 8.551], [5.294, 1.205, 2.322], [9.824, 0.356, 0.478], [2.645, 0.903, 2.45]], "Si": [[5.072, 8.971, 1.392], [10.408, 5.479, 8.137], [3.926, 7.342, 8.74], [4.458, 0.632, 11.035], [11.513, 6.914, 0.255], [10.292, 3.554, 6.032], [4.641, 1.429, 7.937], [6.884, 11.228, 7.061], [6.046, 0.02, 1.514], [1.061, 4.898, 6.661], [4.996, 6.28, 5.013], [8.725, 11.003, 0.714], [7.611, 5.884, 0.126], [10.713, 1.657, 0.778], [1.3, 0.102, 1.989], [2.586, 9.971, 11.718], [1.545, 9.148, 8.884], [6.024, 7.814, 10.6], [0.259, 0.208, 4.703], [2.59, 11.209, 6.762], [7.989, 9.873, 9.645], [3.85, 1.8, 1.851], [3.273, 4.788, 2.581], [10.256, 2.318, 3.628], [1.916, 6.143, 4.055], [4.821, 9.061, 6.325], [6.692, 6.845, 2.737], [9.396, 0.716, 5.632], [10.514, 8.204, 9.297]]}}, "structure_relaxed_by_dft": {"cubic_cell_side_angstrom": 11.793, "positions_angstrom": {"Al": [[4.133, 4.565, 7.503], [2.537, 7.283, 1.519]], "Ge": [[9.211, 8.034, 1.587], [10.123, 4.27, 11.05]], "O": [[6.488, 6.28, 10.809], [5.901, 0.355, 11.735], [3.59, 10.097, 6.09], [9.987, 3.712, 4.424], [1.287, 7.2, 0.389], [9.437, 9.735, 1.41], [1.701, 4.859, 3.06], [4.752, 7.877, 5.2], [9.848, 6.952, 8.529], [6.188, 9.962, 6.332], [6.297, 6.064, 4.074], [7.034, 8.587, 9.628], [3.658, 5.666, 4.09], [10.651, 2.636, 11.295], [4.729, 2.987, 7.818], [8.161, 11.686, 6.178], [2.491, 4.404, 6.985], [10.932, 7.765, 10.816], [11.716, 1.73, 4.158], [0.43, 1.138, 1.111], [1.184, 6.072, 5.447], [6.877, 5.749, 1.562], [4.474, 7.896, 10.192], [9.14, 1.244, 4.095], [3.457, 8.786, 0.894], [3.327, 0.736, 7.274], [7.618, 11.583, 1.764], [6.074, 8.703, 0.191], [3.731, 1.721, 0.231], [5.894, 0.686, 7.231], [1.919, 10.458, 8.037], [5.398, 7.847, 2.485], [0.561, 11.251, 3.277], [0.203, 5.652, 7.844], [5.073, 5.361, 6.269], [4.593, 1.034, 9.534], [3.824, 3.319, 2.409], [3.706, 10.981, 11.18], [11.256, 5.32, 0.04], [5.219, 10.47, 1.943], [10.802, 7.352, 1.678], [8.543, 7.23, 0.173], [0.107, 3.682, 6.201], [0.019, 8.779, 8.568], [4.784, 8.26, 7.712], [9.746, 2.09, 6.483], [10.717, 11.546, 5.521], [1.658, 10.627, 1.038], [9.484, 9.425, 9.311], [4.12, 5.787, 8.732], [10.149, 4.436, 9.339], [1.514, 11.723, 5.663], [10.202, 2.529, 2.039], [8.058, 10.597, 11.109], [9.657, 4.813, 6.859], [2.399, 7.831, 8.533], [1.759, 9.428, 10.487], [8.472, 4.564, 11.587], [8.063, 7.72, 2.879], [3.578, 5.863, 1.448], [1.988, 7.495, 3.186], [7.43, 10.895, 8.552], [5.301, 1.21, 2.332], [9.83, 0.36, 0.489], [2.647, 0.898, 2.465]], "Si": [[5.074, 8.978, 1.399], [10.406, 5.487, 8.145], [3.926, 7.346, 8.751], [4.463, 0.625, 11.046], [11.529, 6.909, 0.263], [10.291, 3.571, 6.026], [4.637, 1.423, 7.946], [6.894, 11.238, 7.069], [6.055, 0.023, 1.524], [1.055, 4.921, 6.662], [5.001, 6.275, 5.015], [8.732, 11.012, 0.716], [7.611, 5.89, 0.116], [10.73, 1.657, 0.776], [1.307, 0.096, 1.988], [2.598, 9.971, 11.721], [1.541, 9.141, 8.89], [6.025, 7.827, 10.609], [0.258, 0.205, 4.7], [2.589, 11.202, 6.757], [7.993, 9.887, 9.66], [3.853, 1.794, 1.862], [3.272, 4.791, 2.577], [10.27, 2.328, 3.625], [1.92, 6.163, 4.053], [4.826, 9.065, 6.326], [6.69, 6.849, 2.736], [9.398, 0.722, 5.627], [10.516, 8.204, 9.319]]}}, "run_times": ["melt and quench on the learned potential PET-MAD-S 1.6 (with VASP's single points, to correct its pressure), 6 runs (98 to 101 atoms): 3,174 to 8,170 s each on 4 vCPUs (AMD EPYC, Intel Xeon).", "r²SCAN+rVV10 relaxation in VASP, 6 runs (98 to 101 atoms): 516 to 786 s each on 16 vCPUs (AMD EPYC, Intel Xeon).", "r²SCAN response to a field in VASP, 4 runs (98 to 101 atoms): 1,620 to 2,289 s each on 16 vCPUs (AMD EPYC).", "r²SCAN response to a field in VASP (again, by damped steps, as the Born charges had missed their sum rule), 4 runs (98 to 101 atoms): 1,505 to 3,123 s each on 16 vCPUs (AMD EPYC, Intel Xeon).", "r²SCAN+rVV10 force constants in VASP, 4 runs (98 to 101 atoms): 1,003 to 2,159 s each on 16 vCPUs (AMD EPYC, Intel Xeon).", "r²SCAN+rVV10 elastic constants in VASP, 6 runs (98 to 101 atoms): 1,408 to 2,222 s each on 16 vCPUs (AMD EPYC, Intel Xeon).", "HSE06 levels in VASP, 4 runs (98 to 101 atoms): 197 to 298 s each on 16 vCPUs (AMD EPYC, Intel Xeon).", "r²SCAN optical spectrum in VASP, 4 runs (98 to 101 atoms): 548 to 742 s each on 16 vCPUs (AMD EPYC, Intel Xeon)."]}